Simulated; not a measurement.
{"formula": "La2W2O9", "space_group": "P-1", "property": "quasiparticle band gap", "method": {"name": "G₀W₀ from r²SCAN, without phonons or spin–orbit coupling, but for the values that name the coupling", "program": "dft", "known_error": "In our tests on 47 oxides of early transition metals, G₀W₀ from r²SCAN was nearly always too wide: by 0.3 eV on average against ten band gaps, and by 1.2 against 37 edges of absorption. With Ti, V or Cr that is probably partly because our basis is incomplete."}, "notes": ["r²SCAN puts the empty f levels of La among the d levels and mixes the two, which GW on fixed orbitals can't undo. Where those states form the conduction bottom, the gap can come out too wide. In our tests on eleven such crystals, a start from HSE06 gave from 0.7 eV less to 0.5 more than one from r²SCAN, and 0.2 less in the median, where in other wide gaps it gives 0.2 to 0.5 more.", "For the gap with spin–orbit coupling, each band edge is moved as the coupling moves it in r²SCAN.", "Excitons absorb light below this gap: by some tens of meV in a covalent semiconductor, by up to several tenths of an eV in an oxide, and by 1 to 4 eV where molecular ions or separate groups, such as NO₂⁻ or VO₄³⁻, hold them.", "The DFT code gives the quasiparticle levels, and our own scripts extrapolate them in plane waves and k-points and interpolate them onto a denser mesh of k-points.", "Coordinates of k are in the reciprocal axes of the conventional cell."], "values": {"band_gap_eV": 4.93, "gap_type": "direct", "valence_top_at": "zone-boundary point k = (0, 0.5, 0)", "conduction_bottom_at": "zone-boundary point k = (0, 0.5, 0)", "least_direct_gap_eV": 4.93, "numerical_error_eV": 0.07, "quasiparticle_weight_at_valence_top": 0.75, "quasiparticle_weight_at_conduction_bottom": 0.8, "gap_between_the_same_states_in_r²SCAN_eV": 3.47, "gap_between_the_same_states_with_bare_exchange_eV": 13.4, "band_gap_with_spin_orbit_eV": 4.9, "gap_type_with_spin_orbit": "direct, or nearly so", "least_direct_gap_with_spin_orbit_eV": 4.9}, "structure": {"cell": {"a": 7.048, "b": 7.292, "c": 7.304, "alpha": 70.42, "beta": 83.41, "gamma": 84.98}, "sites": [["La", "2i", 0.124, 0.4123, 0.2708], ["La", "2i", 0.3427, 0.8486, 0.742], ["W", "2i", 0.2219, 0.9385, 0.2711], ["W", "2i", 0.3435, 0.3543, 0.7971], ["O", "2i", 0.0091, 0.0955, 0.2288], ["O", "2i", 0.1581, 0.7459, 0.4909], ["O", "2i", 0.1545, 0.354, 0.65], ["O", "2i", 0.1818, 0.5282, 0.9038], ["O", "2i", 0.2275, 0.8181, 0.0887], ["O", "2i", 0.3127, 0.0899, 0.4166], ["O", "2i", 0.3564, 0.1973, 0.0544], ["O", "2i", 0.4786, 0.4649, 0.292], ["O", "2i", 0.4873, 0.1542, 0.7233]], "relaxed_in": "r²SCAN", "starting_structure": "a measured one from the Crystallography Open Database"}, "ground_state": {"method": "r²SCAN", "program": "dft", "energy_above_hull_meV_per_atom": 0, "band_gap_eV": 3.47, "band_gap_with_spin_orbit_eV": 3.45, "magnetic_order": "none"}, "notes_on_the_results": {"notes": ["On 18 k-points, with the screening and the empty bands cut off at 100 eV, G₀W₀'s gap is an unconverged 4.77 eV. Extrapolating the mesh, from 8 and 18 points, changes that by 0.00 eV. Extrapolating the basis, by runs with harder PAW files and cutoffs of up to 260 eV on a coarser mesh, and by a remainder that is fitted to higher cutoffs in small cells, changes it by +0.15 eV. An edge lies between the mesh's points, where the correction is interpolated. The numerical error is about ±0.07 eV, mostly from the basis."]}, "run_times": {"this_property": ["G₀W₀@r²SCAN quasiparticle energies with their ground state, 2 runs (26 atoms): 36 s (2×2×2 k-mesh, 901 bands, 100 eV screening cutoff) and 2.7 min (2 k-points, 3,472 bands, 260 eV screening cutoff) on 16 vCPUs (AMD EPYC).", "G₀W₀@r²SCAN quasiparticle energies with their ground state (26 atoms, 18 k-points, 901 bands, 100 eV screening cutoff): 1.7 min on 60 vCPUs (Intel Xeon).", "G₀W₀@r²SCAN quasiparticle energies with their ground state, 3 runs (26 atoms, 2 k-points): from 23 s (901 bands, 100 eV screening cutoff) to 1.9 min (1,821 bands, 165 eV screening cutoff) on 4 vCPUs (AMD EPYC), summing to 3.0 min.", "r²SCAN single point with band energies (26 atoms, 36 k-points, bands at 8 k-points): 12 s on 16 vCPUs (AMD EPYC).", "r²SCAN+SOC single point with band energies (26 atoms, 36 k-points, with a search for the band edges over many further k-points): 41 s on 16 vCPUs (AMD EPYC).", "Together these used 3.0 vCPU-hours."]}}